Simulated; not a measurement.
{"formula": "LaSc2Cu4Al", "space_group": "R-3m", "property": "orbital make-up of the electronic states", "method": {"name": "r²SCAN, with Löwdin's projections of the states", "program": "our DFT code", "known_error": "In our tests on 61 crystals, our DFT code and VASP agreed within 0.05 eV on a centre and 1 point on a share nine times in ten, but another choice of orbitals often changes a share by 10 to 60% of itself, and typically moves a centre by 0.1 eV, or by 0.3 for an early metal's d and 0.7 for a metal's p."}, "notes": ["Our DFT code projects the states on free atoms' orbitals, made orthogonal by Löwdin's method, and our own script averages over energy, so counts and shares are approximate.", "A shell's centre is the mean energy of the middle 80% of its filled states, over all its element's atoms, and its marks are the means around their 10% and 90% points. Its count includes its share of the bonds, so a formally empty shell has one too.", "Energies are from the Fermi level, and states are counted down to −12 eV, or −17 for La 5d, Sc 3d and Al 3p. A shell may have gaps between its marks, so its centre is a mean and needn't be a level. Weight in a distant band can pull a mark far out, and the centre too.", "Densities of states are of both spins, and are converged to about 5%, except beside narrow peaks and in dips. Those at the Fermi level are averaged over about 0.1 eV, so beside a steep edge they take in its tail.", "The rest of the states lies in shells that aren't named, such as most elements' outer s, or in no orbital, as between the atoms. Most metals' empty p shells aren't projected on, so their neighbours' counts and shares take in part of that weight.", "The d shells of La and Sc are wide enough to take in part of the neighbours' states, so their weight in the filled states and at the Fermi level can be too high.", "The f shell of La is empty in the free atom, so its count is mixed in from other states, and its weight in the filled states and at the Fermi level depends much on the projection."], "structure": {"cell": {"a": 4.409, "c": 26.452}, "sites": [["La", "3a", 0, 0, 0], ["Sc", "6c", 0, 0, 0.2323], ["Cu", "6c", 0, 0, 0.1266], ["Cu", "6c", 0, 0, 0.4067], ["Al", "3b", 0, 0, 0.5]], "relaxed_in": "r²SCAN", "starting_structure": "a calculated one from the Alexandria database"}, "values": {"filled_shells": {"La 5d": {"electrons_per_atom": 2.3, "centre_eV": -1.56, "lower_mark_eV": -4.0, "upper_mark_eV": -0.2}, "La 4f": {"electrons_per_atom": 0.1, "centre_eV": -1.46, "lower_mark_eV": -3.7, "upper_mark_eV": -0.2}, "Sc 3d": {"electrons_per_atom": 2.0, "centre_eV": -1.94, "lower_mark_eV": -4.6, "upper_mark_eV": -0.2}, "Cu 3d": {"electrons_per_atom": 9.7, "centre_eV": -3.43, "lower_mark_eV": -4.0, "upper_mark_eV": -2.8}, "Al 3p": {"electrons_per_atom": 2.9, "centre_eV": -3.08, "lower_mark_eV": -5.5, "upper_mark_eV": -0.5}}, "states_at_the_fermi_level_per_eV_per_atom": 0.63, "mean_states_per_eV_per_atom_in_ranges_from_the_fermi_level": {"−1.5 to 0 eV": 0.54, "−0.3 to 0 eV": 0.6, "0 to 0.3 eV": 0.72, "0 to 1.5 eV": 0.66}, "shares_at_the_fermi_level_percent": {"La 5d": 31, "Sc 3d": 25, "Al 3p": 10, "Cu 3d": 8, "La 4f": 1, "the rest": 24}, "states_at_the_fermi_level_per_eV_per_atom_of_its_element": {"La 5d": 1.58, "La 4f": 0.075, "Sc 3d": 0.64, "Cu 3d": 0.098, "Al 3p": 0.5}}, "ground_state": {"method": "r²SCAN", "program": "our DFT code", "energy_above_hull_meV_per_atom": 87, "magnetic_order": "none"}, "notes_on_the_results": {"notes": ["Within 1.5 eV of the Fermi level the density of states, per eV and atom and averaged over about 0.1 eV, is highest (0.84) at +1.00 eV. It stays above half of that from −1.08 to +1.38 eV. Within 1.5 eV of the Fermi level it is lowest (0.25) at the upper end of that range."]}, "run_times": {"this_property": ["Our DFT code, r²SCAN single point with density of states (8 atoms, 9×9×9 k-mesh, 17×17×17 k-mesh for the density of states): 27 s on 16 vCPUs (AMD EPYC)."]}}